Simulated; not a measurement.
{"fragment": "NH2", "formula": "H2N", "face": "Ru(10-11)", "about": "Part of a network of reactions for the thermal atomic layer deposition of Ru on itself. The slab was cut from the crystal at rev-vdW-DF2's lattice (a = 2.711, c = 4.276 Å), and is 6.5 Å thick, with its lowest 50% of atoms held. In rev-vdW-DF2 its surface energy is 10% above that of the lowest face that was tried, (0001). In rev-vdW-DF2's tests of this slab with Cl, CO and an adatom, a finer k-mesh than the energies' moved an energy of adsorption by up to 0.02 eV (1.0%), a wider cell (where the site was the same) by 0.008 eV (0.4%), and more held layers by 0.09 eV (4.8%), where the percentages are of those energies' mean size.", "method": "Plane-wave PAW DFT. rev-vdW-DF2 made the structures and vibrations, from starts that learned potentials proposed, and r²SCAN+rVV10, optB88-vdW and RPBE are single points on those structures. optB88-vdW is close kin to rev-vdW-DF2, so their agreement shows little, and RPBE has no dispersion, so it binds large fragments too weakly. A star marks what is adsorbed. Each fragment is alone in its cell on a clean face, where a film that grows is crowded and rough. Energies are electronic, with no zero-point energy unless they say so. The slab is Ru56, with its lowest 28 atoms held, in a cell of 0.93 nm² by 22.5 Å, with a dipole correction. Its k-mesh is 2×2 shifted for structures and 3×3 for energies, which are extrapolated from a Gaussian smearing of 0.2 eV. Each energy had a search for lower electronic states. rev-vdW-DF2's also tested for a magnet, and the other methods have spin only where it found one. Free molecules and solids were relaxed in rev-vdW-DF2 too, in cells and meshes of their own, and each method has one cutoff for them and the slab. Atoms count as bonded within 1.22 times the sum of their covalent radii plus 0.1 Å, and hollows of different stacking aren't told apart. Wavenumbers are with the slab held still, so by the reduced mass the stretch of a bond to one of its atoms is too low, by up to about half where that atom is much the lighter.", "search": "The learned potential PET-MAD relaxed 32 starts, which were made by docking it at random sites. It then tried 16 changes to the lowest. Another learned potential relaxed 96 more starts. DFT relaxed 2 of the proposed structures.", "known_errors": ["Against 9 binding energies of H, O and small molecules on Ru, Rh and Ir, derived from measurements, the mean absolute error was 0.33 eV (29% of the mean size) in rev-vdW-DF2, 0.49 (43%) in r²SCAN+rVV10, 0.33 (29%) in optB88-vdW and 0.29 (25%) in RPBE. In rev-vdW-DF2, all of them were too strong. RPBE's error is mostly that of NH₃ and two alkanes, which it binds too weakly or not at all. In rev-vdW-DF2, 7 differences between them of over 0.2 eV (0.61 on average) were 25% off, and 100% had the right sign. So rev-vdW-DF2 missed our pass mark (0.2 eV and 25%, with differences under 50% off and 85% right in sign). Trends between faces are barely tested. No measured case had a halogen, a precursor or a large ligand, or was on Mo or a compound.", "A random 75 early fragments were searched again, about three times as hard and from another seed. In rev-vdW-DF2 that found a state over 0.1 eV lower (3% of a mean formation energy) in 6 of them, by at most 0.8 eV. The larger ones among them had had about 50 to 65 starts on PET-MAD, where later ones have 112."], "formation_energy_eV": {"reaction": "NH3(g) → NH2* + 0.5 H2(g)", "rev-vdW-DF2": -1.01, "r²SCAN+rVV10": -1.08, "optB88-vdW": -1.02, "RPBE": -0.47, "range": "0.61 eV, 68% of their mean size (0.07 eV without RPBE)", "signs": "agree"}, "in_rev-vdW-DF2": {"bonded": "N to 2 Ru", "bonds_to_the_slab_Å": {"N1–Ru(s)": [2.08, 2.08]}, "own_bonds_Å": {"N1–H2": 1.02, "N1–H3": 1.02}, "bader_charge_e": -0.31, "bader_charges_e": {"N1": -1.05, "H2": 0.37, "H3": 0.37}, "work_function_eV": {"clean": 5.2, "with_it": 4.74}, "d_band_centre_of_the_bonded_atoms_when_clean_eV": -1.38, "largest_move_of_a_slab_atom_Å": 0.12, "wavenumbers_cm-1": "144 337 494 634 699 720 1474 3354 3446", "poses_and_their_eV_above_it_on_the_structures_mesh": [["N to 2 Ru", 0.0], ["N to 2 Ru", 0.02]], "structure_Å": "N1 0.00 0.00 1.54; H2 0.08 -0.84 2.13; H3 0.08 0.84 2.12; Ru(s) 1.13 -0.01 -0.21; Ru(s) -1.52 0.00 0.12"}, "run_times": ["a search for a fragment's poses with the learned potential PET-MAD (59 atoms): 54 s on 16 vCPUs (AMD EPYC).", "relaxations with a learned potential, and not DFT (59 atoms): 4 s on one shared H100.", "rev-vdW-DF2 relaxation of a slab, 3 runs (56 to 59 atoms): 27 to 81 s each on 16 vCPUs (AMD EPYC, Intel Xeon).", "rev-vdW-DF2 single point on a slab, with a search for lower electronic states, 3 runs (56 to 59 atoms): 19 to 454 s each on 16 vCPUs (AMD EPYC, Intel Xeon).", "r²SCAN+rVV10 single point on a slab, with a search for lower electronic states, 2 runs (56 to 59 atoms): 134 to 307 s each on 16 vCPUs (AMD EPYC, Intel Xeon).", "optB88-vdW single point on a slab, with a search for lower electronic states, 2 runs (56 to 59 atoms): 45 to 50 s each on 16 vCPUs (AMD EPYC).", "RPBE single point on a slab, with a search for lower electronic states, 2 runs (56 to 59 atoms): 65 to 390 s each on 16 vCPUs (Intel Xeon).", "rev-vdW-DF2 force constants of an adsorbate by finite differences in the DFT code (59 atoms): 379 s on 16 vCPUs (Intel Xeon)."]}